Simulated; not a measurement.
{"formula": "Sr2Ag3AuSb4", "space_group": "P-4m2", "property": "plasma frequency and Fermi velocity", "method": {"name": "r²SCAN+rVV10", "program": "The DFT code and BoltzTraP2 26.3.1", "known_error": "In our tests on 28 metals, its plasma frequencies missed the measured ones by 13% in the median and were mostly too high, most of all in the magnets Fe and FeSn, at 1.7 and 2.6 times the measured."}, "notes": ["BoltzTraP2 interpolated the bands from 216 irreducible k-points. The sums over the Fermi surface are at 300 K, without spin–orbit coupling. The plasma frequency is Drude's, unscreened. All electrons are taken to have one mean free path λ, which isn't calculated. Correlations that make electrons heavier are left out."], "values": {"plasma_frequency_eV": 4.39, "rms_fermi_velocity_1e5_m_per_s": 8.71, "resistivity_times_mean_free_path_1e-16_ohm_m2": 23.3, "lowest_plasma_frequency_eV": 1.75, "highest_plasma_frequency_eV": 5.23, "resistivity_times_mean_free_path_along_best_axis_1e-16_ohm_m2": 16.6, "resistivity_times_mean_free_path_along_worst_axis_1e-16_ohm_m2": 123}, "structure": {"cell": {"a": 4.668, "c": 11.749}, "sites": [["Sr", "2g", 0, 0.5, 0.2344], ["Ag", "1a", 0, 0, 0], ["Ag", "2g", 0, 0.5, 0.6394], ["Au", "1b", 0.5, 0.5, 0], ["Sb", "1c", 0.5, 0.5, 0.5], ["Sb", "1d", 0, 0, 0.5], ["Sb", "2g", 0, 0.5, 0.8662]], "relaxed_in": "r²SCAN+rVV10", "starting_structure": "a calculated one from the Alexandria database"}, "ground_state": {"method": "r²SCAN+rVV10", "program": "dft", "energy_above_hull_meV_per_atom": 68, "magnetic_order": "none"}, "notes_on_the_results": {"notes": ["The plasma frequency is 5.23 eV in the ab plane and 1.75 along c, with a root mean square of 4.39. On their own k-mesh, these sums have 0.25 states per eV and atom at the Fermi level.", "The resistivity times λ is 16.6 × 10⁻¹⁶ Ω m² in the ab plane and 123 along c, with a harmonic mean of 23.3."]}, "run_times": {"this_property": ["r²SCAN+rVV10 single point with band energies, 5 runs (10 atoms, 196 k-points): from 11 s (bands at 40 k-points) to 44 s (bands at 320 k-points) on 16 vCPUs (AMD EPYC), summing to 2.4 min.", "BoltzTraP2, band interpolation and Boltzmann transport, 3 runs (10 atoms, 6 bands): from 5 s (40 irreducible k-points) to 6 s (92 irreducible k-points) on 4 vCPUs (AMD EPYC), summing to 16 s.", "Together these used 39 vCPU-minutes."]}}